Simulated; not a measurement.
{"formula": "TbFeO3", "space_group": "Pnma", "property": "relaxed structure and ground state", "method": {"name": "PBE+U (U = 3.5 eV on Fe)", "program": "our DFT code", "in_general": "The crystal is relaxed with density functional theory in our DFT code, a plane-wave PAW code, using PBE+U, with spin. That is PBE, a GGA functional, with Dudarev's U of 2.4 eV on V, 2.8 eV on Cr, 3.9 eV on Mn, 3.5 eV on Fe, 3.32 eV on Co, 6.2 eV on Ni, 4.38 eV on Mo and 6.2 eV on W. DFT starts from a learned potential's guess (PET-MAD or PET-OMat) where that lies near the starting structure, and from the starting structure too where the guess goes far. A few collinear magnetic orders are tried wherever a moment survives, and the relaxation keeps the starting symmetry unless such an order, or an order of the orbitals, lowers it. All this is at 0 K, for perfectly ordered crystals, without zero-point energy, spin–orbit coupling or long-range dispersion forces. Each U acts on the metal's d orbitals, made orthogonal to its neighbours' orbitals. The values are those that Wang et al. use (2021, Sci. Rep. 11, 15496), but we refitted V's, Cr's and Fe's to measured enthalpies, since theirs act on other orbitals and are too strong on these. With a U the d electrons can settle in several states, so our DFT code searches for the lowest within the cell. Where its orbitals have less symmetry than the crystal, the atoms are free to follow.", "caveats": ["Holding 4f in the core leaves false steps in formation energy. Beyond La's own error against measurement, our sesquioxides in plain PBE are bound too weakly by 0.5 eV for each Pr, 0.3 for Nd and 0.2 for Sm or Lu, while Gd to Tm lie within 0.1.", "The steps are smaller in halides and alloys. The energy above competing phases mostly cancels these steps. A frozen 4f shell overstates the lanthanides' contraction. In our r²SCAN tests against measured cells, insulators' volumes were typically 2% too large with Pr or Nd and 1 to 2% too small with Dy to Tm, against 0.5% too large with Y, La or Lu.", "The reference energies of O₂, F₂, Cl₂ and each metal with a U, and most values of U, were fitted to measured formation enthalpies, which may have included this crystal's.", "Our PAW files hold the 4f electrons of Tb in the core, as those of a trivalent ion, so its 4f moments and levels are left out unless a method treats that shell by name."]}, "notes": ["Tb is calculated as trivalent, with its 4f electrons held in the core, so their moment and levels are left out. Its PAW file is pslibrary's, regenerated by Quantum ESPRESSO 7.5's atomic code with an added f projector that was set by agreement with VASP."], "values": {"volume_Å3_per_atom": 11.67, "density_g_per_cm3": 7.48, "formation_energy_eV_per_atom": -2.781, "band_gap_eV": 2.11, "least_direct_gap_eV": 2.11, "magnetic_order_without_4f_moments": "antiferromagnetic", "net_spin_moment_without_4f_moments_μB_per_formula_unit": 0.0, "largest_atomic_spin_moment_without_4f_moments_μB": 3.83}, "structure": {"cell": {"a": 5.662, "b": 7.72, "c": 5.341}, "sites": [["Tb", "4c", 0.0686, 0.25, 0.4804], ["Fe", "4a", 0, 0, 0], ["O", "4c", 0.4598, 0.25, 0.6127], ["O", "8d", 0.1963, 0.5582, 0.6944]], "relaxed_in": "PBE+U (U = 3.5 eV on Fe)", "starting_structure": "a measured one from the Crystallography Open Database", "before_relaxation": {"space_group": "Pnma", "cell": {"a": 5.602, "b": 7.635, "c": 5.326}, "sites": [["Tb", "4c", 0.066, 0.25, 0.4815], ["Fe", "4a", 0, 0, 0], ["O", "4c", 0.458, 0.25, 0.61], ["O", "8d", 0.194, 0.553, 0.692]]}}, "measured": ["Measured at an unlisted temperature: a = 5.602 Å, b = 7.635 Å and c = 5.326 Å (Bertaut et al., Solid State Communications, 1967; COD 1008091). The relaxed volume is 2.5% larger. In the measured cell, the relaxed fractional coordinates put every atom within 0.05 Å of its measured place."], "notes_on_the_results": {"notes": ["Relaxed TbFeO₃: space group Pnma, 20 atoms in the primitive cell, 11.67 Å³ per atom, 7.48 g/cm³", "Neighbours: Tb has 8 O at 2.26 to 2.74 Å [1 more O at 3.23 Å]. Fe has 6 O (2 at 2.02, 2 at 2.03 and 2 at 2.06 Å) [FeO₆ octahedron]. O1 has 2 Fe at 2.03 Å (143° apart) and 2 Tb at 2.26 and 2.32 Å. O2 has 2 Fe at 2.02 and 2.06 Å (145° apart) and 3 Tb (1 at 2.31, 1 at 2.51 and 1 at 2.74 Å). The shortest Tb–Fe distance is 3.11 Å, Tb–Tb 3.75 Å and Fe–Fe 3.86 Å.", "Formation energy: −2.781 eV per atom, from hcp Tb (space group P6_3/mmc), Fe's fitted energy and O₂'s fitted energy.", "Holding 4f in the core leaves false steps in formation energy. Beyond La's own error against measurement, our sesquioxides in plain PBE are bound too weakly by 0.5 eV for each Pr, 0.3 for Nd and 0.2 for Sm or Lu, while Gd to Tm lie within 0.1. The steps are smaller in halides and alloys. The energy above competing phases mostly cancels these steps. A frozen 4f shell overstates the lanthanides' contraction. In our r²SCAN tests against measured cells, insulators' volumes were typically 2% too large with Pr or Nd and 1 to 2% too small with Dy to Tm, against 0.5% too large with Y, La or Lu.", "Magnetism: antiferromagnetic, with no net moment. Spins are opposed in all of the Fe–Fe pairs at 3.86 Å and in all at 3.89 Å. The spins form alternating (110) layers, 2.3 Å apart. The pairs that O bridges at over 140° are Fe–O–Fe at 3.86 Å (143°) and 3.89 Å (145°), all opposed. The moments within atomic spheres, whose radii are about 0.4 of each atom's shortest bond and so grow with it, are Fe ±3.83 μB. Tb's 4f moment is left out, since its 4f electrons are held in the core.", "This is the lowest state found from 18 collinear starts. On the structure relaxed from parallel spins, rougher runs with fewer k-points give the states these energies in meV per Fe, by the share of Fe–Fe pairs that are opposed: this order (all at 3.87 Å, all at 3.90 Å and none at 5.36 Å), −234; half at 3.87 Å, all at 3.90 Å and none at 5.36 Å, −203; none at 3.87 Å, all at 3.90 Å and none at 5.36 Å, −170; all at 3.87 Å, half at 3.90 Å and none at 5.36 Å, −165; parallel, 0. With each relaxed and with the full k-points, this state lies 241 meV per Fe below parallel spins. The list leaves out further states, from −163 up.", "Occupations of the d shells' natural orbitals, out of 1 for each spin, with U = 3.5 eV on Fe: Fe, majority 1.00 × 3, 0.99, 0.98 and minority 0.31, 0.29, 0.11, 0.10, 0.09.", "Band gap (PBE+U): 2.11 eV, direct, at the zone-boundary point k = (0, 0.5, 0.5). Here k is in the reciprocal axes of the conventional cell."]}, "run_times": {"this_calculation": ["The learned potential PET-OMat, first guess at the structure, which DFT may not use (20 atoms): 7 s on 4 vCPUs (AMD EPYC).", "Our DFT code, PBE+U single point, 17 runs: from 15 s (20 atoms, 72 k-points, spin-polarised, light settings) to 2.9 min (20 atoms, 36 k-points, spin-polarised) on 4 vCPUs, summing to 20 min.", "Our DFT code, PBE+U single point, 8 runs (spin-polarised): from 9 s to 33 s (both of those: 40 atoms, 32 k-points, light settings) on 16 vCPUs, summing to 2.2 min.", "Our DFT code, PBE+U relaxation, 3 runs (20 atoms, spin-polarised): from 21 s (36 k-points, 6 steps) to 4.7 min (36 k-points, 8 steps) on 16 vCPUs, summing to 5.7 min.", "Our DFT code, PBE+U search for the lowest filling of the orbitals (20 atoms, 18 k-points, spin-polarised, light settings): 2.1 min on 4 vCPUs (Intel Xeon).", "Our DFT code, PBE+U relaxation, with its SCF unconverged (20 atoms, 36 k-points, spin-polarised, 4 steps): 5.2 min on 4 vCPUs (Intel Xeon).", "Our DFT code, PBE+U single point with band energies, 2 runs (20 atoms, 180 k-points, spin-polarised): 20 s (bands at 102 k-points) and 21 s (bands at 5 k-points) on 16 vCPUs (AMD EPYC).", "Together these used 4.1 vCPU-hours."]}}